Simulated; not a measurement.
{"formula": "C25H31O2Rh", "space_group": "P1", "property": "relaxed structure and formation energy", "method": {"name": "r²SCAN+rVV10", "program": "dft", "known_error": "On molecular and organic crystals with hydrogen in our tests, none with a Hubbard U, it put 14 formation energies 0.1 eV per atom below their measured enthalpies, and made volumes 5% too small, on average. Its competing phases and elements may have used any of our builds. Put on one zero, their energies agreed within 0.13 meV per atom in nine of ten, but about one magnetic run in fifty ended in another state."}, "notes": ["The hull is built from a list of measured and predicted phases of these elements, in the same method. Most of those were relaxed by a learned potential and then loosely by DFT, which in a few left the potential's cell as it was.", "In our tests the cohesive energies of 22 transition metals missed by 0.4 eV per atom on average, and a compound carries its elements' errors in proportion.", "The formation energy leaves out zero-point energy, which matters with so much hydrogen.", "The cohesive energy is relative to free atoms, and not to free molecules.", "An organic compound can lie far above the hull and still keep, since its bonds change only over high barriers.", "The groups are judged by their atoms' distances, and leave out bonds to metals.", "A label such as H1 counts that element's sites, in the structure's order.", "The formation energy is relative to fcc Rh, H₂ molecules, graphite and O₂ molecules.", "Our list of phases has no other structure of this formula, so none was compared.", "In a crystal of molecules, the gap in r²SCAN+rVV10 was typically 35 to 45% narrower than by G₀W₀ in our tests."], "structure": {"cell": {"a": 6.205, "b": 8.365, "c": 10.034, "alpha": 72.69, "beta": 84.49, "gamma": 89.39}, "sites": [["Rh", "1a", -0.0039, -0.0017, 0.0025], ["H", "1a", 0.05, 0.0491, 0.3679], ["H", "1a", 0.1211, 0.2738, 0.1675], ["H", "1a", 0.0928, 0.7173, 0.7012], ["H", "1a", 0.1394, 0.8495, 0.2479], ["H", "1a", 0.2096, 0.6689, 0.5506], ["H", "1a", 0.1906, 0.5138, 0.7143], ["H", "1a", 0.2286, 0.5934, 0.219], ["H", "1a", 0.2712, 0.4767, 0.966], ["H", "1a", 0.3865, 0.0672, 0.0847], ["H", "1a", 0.4761, 0.5323, 0.0547], ["H", "1a", 0.4701, 0.9505, 0.5225], ["H", "1a", 0.56, 0.2092, 0.5067], ["H", "1a", 0.5092, 0.7969, 0.13], ["H", "1a", 0.5455, 0.4317, 0.9259], ["H", "1a", 0.5307, 0.1157, 0.2099], ["H", "1a", 0.5631, 0.4372, 0.2856], ["H", "1a", 0.5182, 0.818, 0.2979], ["H", "1a", 0.5747, 0.4667, 0.6706], ["H", "1a", 0.6033, 0.6311, 0.5128], ["H", "1a", 0.6679, 0.1803, 0.9066], ["H", "1a", 0.7113, 0.8307, 0.914], ["H", "1a", 0.7378, 0.0357, 0.692], ["H", "1a", 0.7779, 0.6222, 0.6436], ["H", "1a", 0.8191, 0.6817, 0.8361], ["H", "1a", 0.8402, 0.8867, 0.6113], ["H", "1a", 0.7758, 0.0317, 0.3464], ["H", "1a", 0.8545, 0.3172, 0.216], ["H", "1a", 0.8677, 0.7049, 0.1696], ["H", "1a", 0.8913, 0.299, 0.6059], ["H", "1a", 0.8933, 0.5262, 0.3825], ["H", "1a", 0.9754, 0.3221, 0.9488], ["C", "1a", 0.0361, 0.3271, 0.5331], ["C", "1a", 0.0384, 0.455, 0.4083], ["C", "1a", 0.2064, 0.1018, 0.7073], ["C", "1a", 0.2214, 0.2334, 0.5694], ["C", "1a", 0.2209, 0.6476, 0.6627], ["C", "1a", 0.2273, 0.4943, 0.3176], ["C", "1a", 0.3115, 0.8249, 0.8616], ["C", "1a", 0.3216, 0.9535, 0.7319], ["C", "1a", 0.4116, 0.2746, 0.4787], ["C", "1a", 0.4138, 0.4049, 0.3542], ["C", "1a", 0.4379, 0.5235, 0.9531], ["C", "1a", 0.4439, 0.7009, 0.687], ["C", "1a", 0.4676, 0.6909, 0.8428], ["C", "1a", 0.4837, 0.8937, 0.6343], ["C", "1a", 0.5439, 0.0535, 0.1277], ["C", "1a", 0.5898, 0.8661, 0.1885], ["C", "1a", 0.6117, 0.6007, 0.626], ["C", "1a", 0.6945, 0.7764, 0.8288], ["C", "1a", 0.7094, 0.9109, 0.6835], ["C", "1a", 0.7173, 0.1409, 0.0127], ["C", "1a", 0.8289, 0.829, 0.1785], ["C", "1a", 0.8994, 0.2231, 0.0372], ["C", "1a", 0.9547, 0.2267, 0.1793], ["C", "1a", 0.9374, 0.0531, 0.2896], ["C", "1a", 0.9884, 0.9138, 0.2235], ["O", "1a", 0.0706, 0.1367, 0.7995], ["O", "1a", 0.2046, 0.8127, 0.9785]], "relaxed_in": "r²SCAN+rVV10", "before_relaxation": {"source": "a measured one from the Crystallography Open Database", "space_group": "P1", "cell": {"a": 6.406, "b": 8.532, "c": 10.226, "alpha": 72.38, "beta": 84.03, "gamma": 88.24}, "sites": [["Rh", "1a", 0, 0, 0], ["H", "1a", 0.0502, 0.0562, 0.345], ["H", "1a", 0.081, 0.2732, 0.1674], ["H", "1a", 0.1157, 0.7059, 0.7135], ["H", "1a", 0.1341, 0.8802, 0.2341], ["H", "1a", 0.2046, 0.6932, 0.5683], ["H", "1a", 0.2066, 0.5386, 0.6989], ["H", "1a", 0.235, 0.5696, 0.243], ["H", "1a", 0.2939, 0.4868, 0.9513], ["H", "1a", 0.4225, 0.0624, 0.0804], ["H", "1a", 0.4471, 0.5399, 0.0403], ["H", "1a", 0.4702, 0.944, 0.5391], ["H", "1a", 0.53, 0.2124, 0.5097], ["H", "1a", 0.5319, 0.8086, 0.1455], ["H", "1a", 0.5351, 0.452, 0.9318], ["H", "1a", 0.5368, 0.1111, 0.1907], ["H", "1a", 0.5421, 0.4264, 0.3062], ["H", "1a", 0.5528, 0.8453, 0.2846], ["H", "1a", 0.5753, 0.4903, 0.6642], ["H", "1a", 0.6115, 0.6395, 0.5297], ["H", "1a", 0.6817, 0.152, 0.9145], ["H", "1a", 0.6892, 0.8245, 0.9017], ["H", "1a", 0.7168, 0.0142, 0.6957], ["H", "1a", 0.744, 0.6241, 0.6535], ["H", "1a", 0.7921, 0.6944, 0.833], ["H", "1a", 0.8086, 0.8815, 0.6257], ["H", "1a", 0.8099, 0.0372, 0.3363], ["H", "1a", 0.8413, 0.2909, 0.2091], ["H", "1a", 0.8652, 0.7322, 0.1541], ["H", "1a", 0.9198, 0.2988, 0.5922], ["H", "1a", 0.9269, 0.5081, 0.3865], ["H", "1a", 0.9759, 0.3105, 0.9541], ["C", "1a", 0.0441, 0.3219, 0.5342], ["C", "1a", 0.0482, 0.4484, 0.4114], ["C", "1a", 0.2062, 0.1002, 0.7073], ["C", "1a", 0.221, 0.2294, 0.5723], ["C", "1a", 0.2212, 0.6561, 0.6651], ["C", "1a", 0.2331, 0.4856, 0.3261], ["C", "1a", 0.3088, 0.8265, 0.8601], ["C", "1a", 0.319, 0.9515, 0.7334], ["C", "1a", 0.4086, 0.2717, 0.4847], ["C", "1a", 0.4169, 0.3991, 0.3626], ["C", "1a", 0.4318, 0.5278, 0.9514], ["C", "1a", 0.441, 0.7053, 0.6888], ["C", "1a", 0.462, 0.6932, 0.8423], ["C", "1a", 0.4796, 0.8919, 0.6379], ["C", "1a", 0.5546, 0.0556, 0.1203], ["C", "1a", 0.6056, 0.8752, 0.1878], ["C", "1a", 0.6089, 0.6053, 0.6283], ["C", "1a", 0.6805, 0.7747, 0.8288], ["C", "1a", 0.6956, 0.9056, 0.6876], ["C", "1a", 0.7281, 0.1471, 0.0051], ["C", "1a", 0.8356, 0.8346, 0.1769], ["C", "1a", 0.897, 0.2191, 0.0363], ["C", "1a", 0.9447, 0.2224, 0.1764], ["C", "1a", 0.9458, 0.0565, 0.2826], ["C", "1a", 0.9943, 0.9141, 0.2185], ["O", "1a", 0.0745, 0.1345, 0.7984], ["O", "1a", 0.2054, 0.8163, 0.9748]]}}, "values": {"formation_energy_eV_per_atom": -0.118, "energy_above_hull_meV_per_atom": 138, "cohesive_energy_eV_per_atom": 4.81, "band_gap_eV": 2.32, "gap_is_direct": true, "least_direct_gap_eV": 2.32, "density_g_per_cm3": 1.57, "volume_Å3_per_atom": 8.39, "magnetic_order": "none", "covalent_groups_of_non_metals_per_formula_unit": {"C8H12": 1, "C17H19O2": 1}, "dimensions_of_bonding": 0, "is_polar": true, "nearest_neighbours_Å": {"H–C": 1.08, "C–O": 1.27, "C–C": 1.38, "Rh–O": 2.03}, "neighbours": {"Rh": "2 O at 2.03 and 2.06 Å and 4 C (1 at 2.08, 2 at 2.10 and 1 at 2.11 Å)", "H1, H2, H3, H4, H5, H6, H7, H8, H9, H10, H11, H12, H13, H14, H15, H16, H17, H18, H19, H20, H21, H22, H23, H24, H25, H26, H27, H28, H29, H30 and H31": "1 C at 1.08 to 1.10 Å", "C1, C2, C6, C9 and C10": "1 H at 1.08 Å and 2 C at 1.38 to 1.40 Å (C–C–C 119 to 121°)", "C3 and C7": "1 O at 1.27 to 1.29 Å and 2 C at 1.39 to 1.52 Å", "C4 and C8": "3 C at 1.39 to 1.52 Å", "C5, C11 and C17": "3 H at 1.09 Å and 1 C at 1.50 to 1.53 Å", "C12 and C13": "4 C at 1.50 to 1.56 Å", "C14": "1 H at 1.09 Å and 3 C (1 at 1.52 and 2 at 1.55 Å)", "C15, C16, C18, C19, C23 and C24": "2 H at 1.09 to 1.10 Å (106 to 107° apart) and 2 C at 1.51 to 1.56 Å (C–C–C 102 to 113°)", "C20, C21, C22 and C25": "1 H at 1.09 Å, 2 C at 1.41 to 1.52 Å (C–C–C 123 to 125°) and 1 Rh at 2.08 to 2.11 Å", "O1 and O2": "1 C at 1.27 to 1.29 Å and 1 Rh at 2.03 to 2.06 Å (C–O–Rh 121 to 128°)"}, "lowest_mixture_of_other_formulas": [{"formula": "CH4", "space_group": "I-43m", "share_of_atoms": 0.572, "formation_energy_eV_per_atom": -0.258, "structure_is_from": "the Materials Project"}, {"formula": "C", "share_of_atoms": 0.309}, {"formula": "H2O", "space_group": "R-3", "share_of_atoms": 0.102, "formation_energy_eV_per_atom": -1.067, "structure_is_from": "the Materials Project"}, {"formula": "Rh", "share_of_atoms": 0.017}], "energy_above_that_mixture_meV_per_atom": 138}, "measured": ["Measured at an unlisted temperature: a = 6.406 Å, b = 8.532 Å, c = 10.226 Å, α = 72.38°, β = 84.03° and γ = 88.24° (Spannenberg et al., Zeitschrift für Kristallographie - New Crystal Structures 217, 549, 2002; COD 8100775). The relaxed volume is 6.6% smaller. In the measured cell, the relaxed fractional coordinates put every atom but H within 0.13 Å of its measured place, and every H within 0.32 Å. A measured place of H is often rough, above all where it was found with X-rays, which hardly see H and put it too near the atom that it is bonded to."], "notes_on_the_results": {"notes": ["DFT reaches this structure both by itself and after a learned potential has taken the relaxation's first steps. No distortion of lower symmetry was looked for, except any that an order of spins or orbitals brings, so the crystal may be unstable against one.", "Its volume ends 7% smaller than in the measured structure from which it began. The calculation leaves out thermal and zero-point expansion.", "The strongest bonds, judged by their lengths, form separate RhH₃₁C₂₅O₂ groups, and the shortest contact between those is H–H at 2.03 Å. Between atoms other than H it is C–O at 3.44 Å.", "No moments survive from a start with parallel spins.", "The band gap is direct, at Γ. The valence bands are as high at the zone-boundary point k = (0, 0, 0.5), to within 0.01 eV. The conduction bands are as low at the zone-boundary point k = (0.5, 0, 0), to within 0.01 eV. Here k is in the reciprocal axes of the conventional cell."]}, "run_times": {"relaxation_and_ground_state": ["The learned potential PET-MAD, first guess at the structure, which DFT may not use (59 atoms): 44 s on 4 vCPUs (Intel Xeon).", "r²SCAN+rVV10 single point, 2 runs (59 atoms, 24 k-points, spin-polarised): 19 to 22 s each on 16 vCPUs.", "r²SCAN+rVV10 relaxation, 4 runs (59 atoms): from 25 s (18 k-points, 9 steps) to 72 s (90 k-points, 2 steps) on 16 vCPUs, summing to 3.0 min.", "r²SCAN+rVV10 single point with band energies, 2 runs (59 atoms, 24 k-points): 37 s (bands at 59 k-points) and 40 s (bands at 92 k-points) on 16 vCPUs (Intel Xeon).", "Together these used 83 vCPU-minutes."]}}